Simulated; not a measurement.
{"formula": "Eu3Cu2Zn2P4", "space_group": "P-3m1", "property": "magnetic ordering temperature, exchange couplings and magnons", "method": {"name": "r²SCAN+U (U = 5.4 eV on Eu) linear response, with a classical Monte Carlo", "program": "The DFT code and UppASD 6.0.2"}, "notes": ["These values belong to the calculated collinear order, which may well not be the real one, and another order would have others.", "The spins are turned slightly, with all the electrons free to relax, and the energy is mapped on E = −Σ J e·e over pairs of unit vectors, so a positive J favours parallel spins.", "The Curie–Weiss temperature is much rougher than an ordering temperature, and can have the wrong sign where couplings compete.", "A coupling's neighbours are the number of such pairs that an atom of its first site has, on average.", "An element's sites are numbered as they come in the structure.", "The remaining notes are on the crystal's structure and ground state.", "r²SCAN puts Eu's filled 4f levels too high, which narrows the gap of a compound of divalent Eu or closes it, and its volume can be 5% too small.", "r²SCAN can choose the wrong magnetic order in a metal."], "caution": "Some of these results are doubtful; see the notes after them.", "structure": {"cell": {"a": 4.045, "c": 15.14}, "sites": [["Eu", "1a", 0, 0, 0], ["Eu", "2c", 0, 0, 0.2715], ["Cu", "2d", "1/3", "2/3", 0.1361], ["Zn", "2d", "1/3", "2/3", 0.5608], ["P", "2d", "1/3", "2/3", 0.3947], ["P", "2d", "1/3", "2/3", 0.8637]], "relaxed_in": "r²SCAN", "starting_structure": "a measured one from the Crystallography Open Database"}, "values": {"curie_temperature_K": 33, "mean_field_temperature_K": 42, "curie_weiss_temperature_K": 40, "model_keeps_the_order": true, "magnon_bandwidth_meV": 5.1, "mean_spins_with_what_they_induce_μB": {"Eu1": 7.01, "Eu2": 7.0}, "chief_couplings": [{"pair": "Eu1–Eu1", "distance_Å": 4.04, "neighbours": 6, "J_meV": 1.24}, {"pair": "Eu2–Eu2", "distance_Å": 4.04, "neighbours": 6, "J_meV": 1.24}, {"pair": "Eu2–Eu2", "distance_Å": 6.92, "neighbours": 1, "J_meV": 0.14}, {"pair": "Eu2–Eu2", "distance_Å": 9.85, "neighbours": 3, "J_meV": -0.25}, {"pair": "Eu2–Eu2", "distance_Å": 9.85, "neighbours": 3, "J_meV": 0.02}, {"pair": "Eu1–Eu2", "distance_Å": 4.11, "neighbours": 2, "J_meV": 0.41}, {"pair": "Eu1–Eu2", "distance_Å": 5.77, "neighbours": 12, "J_meV": 0.03}, {"pair": "Eu1–Eu2", "distance_Å": 8.12, "neighbours": 12, "J_meV": 0.17}]}, "ground_state": {"method": "r²SCAN", "program": "dft", "energy_above_hull_meV_per_atom": 0, "magnetic_order": "ferromagnetic", "kind_of_order_is_decided_in_this_method": false}, "notes_on_the_results": {"notes": ["Europium's couplings are weak, so they can be sensitive to the PAW data, to the U, and to the orbitals on which that acts, which here are orthogonalised pseudo-atomic ones.", "In this calculation it is a metal.", "All of one atom's couplings add up to: Eu1 +12.6, Eu2 +9.37 meV. The model fades them out between 12 and 24 Å, and each sum is of the faded ones, though the chief couplings are given whole.", "In the model this order is stable against every small turn, so no spiral, canting or other order lies lower.", "In one direction its order has next to no stiffness, since its layers or chains are hardly coupled or since couplings cancel, and a lone layer or chain of such spins never quite orders. So the Monte Carlo's figure is only an estimate: the temperature at which the order spreads across the finite sample that was simulated, or across one of its layers. Whether and where the real crystal orders would depend on its anisotropy and on quantum fluctuations, which are left out.", "The magnons are from linear spin-wave theory without anisotropy, and the stiffness D of ħω = Dq² is 5.7 meV Å², the geometric mean of three principal values that run from 0.49 to 19. That is an exchange stiffness A of 0.22 pJ/m. But the long waves depend too much on distant couplings for that to be given as a value. The higher magnons would be broadened by the electrons' spin flips.", "The response is on a k-mesh of 576 points, with a smearing of 0.1 eV.", "A metal's distant couplings converge slowly. In our test on 142 metals of up to 16 atoms, by the force theorem, a k-mesh 1.5 times as fine, with the couplings faded out by 36 Å, changed the mean-field temperature by a median 1%. It changed those stiffnesses and magnon speeds that we would give as values by a median 3%, and one in ten by over 14%, and it reversed the order's stability against small turns in 9 of the metals.", "The remaining notes are on the crystal's structure and ground state.", "Its volume ends 5% smaller than in the measured structure from which it began, which is beyond the usual error.", "The magnetic order is undecided, since the lowest states are too close to rank with confidence."]}, "run_times": {"this_property": ["r²SCAN+U single point (11 atoms, 98 k-points, spin-polarised, light settings): 16 s on 4 vCPUs (AMD EPYC).", "r²SCAN+U single point with exchange couplings (11 atoms, 576 k-points, spin-polarised): 20 min on 16 vCPUs (Intel Xeon).", "UppASD, classical Heisenberg Monte Carlo temperature scan with the model's ground state and spin waves (3 spins and 1,225 couplings per cell, supercells of some thousands of spins): 8.9 min on 2 vCPUs (AMD EPYC).", "Together these used 5.7 vCPU-hours."]}}